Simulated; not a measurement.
{"formula": "Y2CoAuC", "space_group": "P4/mmm", "property": "phonon-limited electrical resistivity", "method": {"name": "An attempt at harmonic phonons and their coupling to the electrons by linear response in r²SCAN, without spin–orbit coupling, and then at the Boltzmann equation, whose result our own script scales to the converged plasma energy", "program": "dft", "known_error": "In our tests it gave 0.35 to 1.6 times the measured resistivities of 37 compounds, and typically 0.85 times."}, "notes": ["Spin–orbit coupling is left out, which may matter with Au.", "The remaining notes are on the crystal's structure and ground state.", "r²SCAN can give a metal moments that are too large, or that the real one lacks, and can choose the wrong order."], "caution": "Some of these results are doubtful; see the notes after them.", "values": {"resistivity_300K_microohm_cm": null}, "structure": {"cell": {"a": 5.004, "c": 3.631}, "sites": [["Y", "2e", 0, 0.5, 0.5], ["Co", "1a", 0, 0, 0], ["Au", "1c", 0.5, 0.5, 0], ["C", "1b", 0, 0, 0.5]], "relaxed_in": "r²SCAN", "starting_structure": "a calculated one from the Open Quantum Materials Database"}, "ground_state": {"method": "r²SCAN", "program": "dft", "energy_above_hull_meV_per_atom": 0, "magnetic_order": "antiferromagnetic"}, "notes_on_the_results": {"notes": ["No value is given. The ground state has moments, which a run in PBEsol didn't keep, and this calculation is of the crystal without them.", "The run's numbers follow all the same. They may be far off.", "The DFT code relaxed the crystal again in r²SCAN, where its volume is 0.8% smaller. Linear response gave its harmonic phonons and their coupling to the electrons, on a mesh that stands for a supercell 12 Å wide. The electrons' smearing of 0.4 eV, with which the phonons were calculated, can hide a weak charge-density wave. For the sums over the Fermi surface, the phonons and their coupling were interpolated onto a much denser mesh.", "By the Boltzmann equation, phonons give a perfect crystal 18.1 μΩ cm at 300 K, as the inverse of its mean conductivity. It is 25.0 in the plane of a and b, and 11.7 along c.", "Carriers, in r²SCAN: a plasma energy of 4.29 eV, 0.44 states per eV per atom at the Fermi level, and a root mean square speed of 0.54 × 10⁶ m/s. The plasma energy is a root mean square over directions. It is 3.75 in the plane of a and b, and 5.20 along c. The density of states is averaged over much less than 0.1 eV, and a mean over that range differs from it.", "Scattering: λ = 0.32, and λ_tr = 0.32 with each collision counted by how much it turns the current. Half of λ_tr comes from phonons under 10.6 meV. The lifetime, by Drude's formula, is 14.7 fs.", "In μΩ cm, the resistivity is 1207 λ_tr over the square of the plasma energy in eV, times 0.94 for how fully 300 K excites the phonons, and times 0.93 for the rest: the current favours the states that scatter least, and the bands change within kT of the Fermi level. With only the temperature and the phonons' excitation changed, as in Ziman's formula, it rises by 0.365% per K at 300 K, and falls to 3.42 μΩ cm at 77 K, where that formula errs high. Half of the resistivity at 77 K comes from phonons under 5.8 meV.", "The mean free path, weighted by the current, is 8.94 nm. A square wire 8 nm wide along c, the best of three directions at right angles, would have 20.7 μΩ cm, if its walls scatter every electron diffusely. Wires in other directions may differ: in our two tests on cubic metals, they gave up to 7% more in NiAl, and about twice as much in ReO₃.", "By Drude's formula, the resistivity is scaled from the plasma energy on the Fermi surface's mesh to the converged one. The mean free path isn't scaled, and its change with the mesh isn't given. With an eighth of the points on the mesh for the Fermi surface, the resistivity comes out within 1%, and the wire's differs by under 1%. The full mesh's density of states is within 3% of the converged one. The phonons' own mesh wasn't refined."]}, "run_times": {"this_property": ["r²SCAN single point, 2 runs (5 atoms): 9 s (175 k-points) and 9 s (980 k-points) on 4 vCPUs (Intel Xeon).", "r²SCAN relaxation (5 atoms, 432 k-points, 5 steps): 22 s on 4 vCPUs (Intel Xeon).", "r²SCAN DFPT electron–phonon coupling with its ground state, Boltzmann resistivity and Eliashberg equations (5 atoms, 432 k-points, 16-point q-mesh, 5,488-point fine k- and q-mesh): 12 min on 16 vCPUs (Intel Xeon).", "Together these used 3.2 vCPU-hours."]}}